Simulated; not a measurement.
{"formula": "YbIn2Se4", "space_group": "Cccm", "property": "a calculation that gave no result", "of": {"calculation": "an absorption spectrum with spin–orbit coupling", "settings": {"gap": "HSE06", "wavelength": 589, "thickness": 500}}, "method": {"name": "an absorption spectrum with spin–orbit coupling, for the crystal as relaxed in r²SCAN+rVV10", "program": "dft"}, "notes": ["The remaining notes are on the crystal's structure and ground state.", "r²SCAN binds trivalent Yb too weakly, by about 0.6 eV for each Yb atom beyond its usual error, and divalent YbCl₂ by 0.4, in our tests against measurement. It also puts Yb's filled 4f levels too high, which narrows the gap of a compound of divalent Yb or closes it.", "The ground state's two gaps alone don't show whether spin–orbit coupling has inverted the bands."], "caution": "The crystal's structure or ground state is in some doubt; see the notes after the results.", "structure": {"cell": {"a": 6.792, "b": 10.431, "c": 10.553}, "sites": [["Yb", "4a", 0, 0, 0.25], ["In", "8l", 0.0049, 0.2808, 0], ["Se", "8k", 0.25, 0.25, 0.1889], ["Se", "8l", 0.2114, 0.936, 0]], "relaxed_in": "r²SCAN+rVV10", "starting_structure": "a calculated one from the Materials Project"}, "ground_state": {"method": "r²SCAN+rVV10", "program": "dft", "energy_above_hull_meV_per_atom": 40, "magnetic_order": "none"}, "notes_on_the_results": {"notes": ["With spin–orbit coupling r²SCAN's bands have no gap, against 0.06 eV without it, and a metal's spectrum with the coupling hasn't been set up here.", "The remaining notes are on the crystal's structure and ground state.", "In r²SCAN+rVV10, a gap as narrow as this crystal's is often half the real one, or less."]}, "run_times": {"this_calculation": ["r²SCAN single point (14 atoms, 32 k-points): 23 s on 4 vCPUs (AMD EPYC).", "r²SCAN single point (14 atoms, 256 k-points): 26 s on 16 vCPUs (AMD EPYC).", "r²SCAN single point with band energies, 2 runs (14 atoms, 144 k-points): 25 s (bands at 33 k-points) and 38 s (bands at 133 k-points) on 16 vCPUs (AMD EPYC).", "r²SCAN+SOC single point with band energies (14 atoms, 96 k-points, with a search for the band edges over many further k-points): 12 min on 16 vCPUs (AMD EPYC).", "Together these used 3.5 vCPU-hours."]}}